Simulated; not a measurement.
{"formula": "CrFeB3", "space_group": "Cmcm", "property": "optical response and colour of a metal", "method": {"name": "r²SCAN", "program": "dft", "known_error": "In our tests on 21 metals, its reflectance near 633 nm missed the measured one by 4 percentage points in the median, but by 19 to 28 in copper, TiN and AuAl₂, and in an earlier test by 38 in VN."}, "notes": ["The spectrum is that of independent particles, without local fields or spin–orbit coupling. The free electrons' damping isn't calculated, but taken as 0.1 eV. The transitions between bands are smeared by 0.1 eV, and their lifetimes, which would smooth peaks and dips, are left out.", "A reflectance is a flat surface's at normal incidence, and the colour is that of its mirror reflection in daylight. They and ε are means over polarisations. The film is free-standing and has that mean ε, and the sunlight is AM1.5G. The sphere is far smaller than the wavelength, and a value for a range is a mean over photon energy.", "These are the figures of the magnetic order that is given, and can change much with that order. The plasma energy and colour can be far off if the moments are false.", "The lowest plasmon is taken as the first energy at which ε₁ rises through zero with an ε₂ under 2, or under 5 if that zero is sharp.", "The remaining notes are on the crystal's structure and ground state.", "r²SCAN puts the magnetic metals Cr, Fe and Co too low in energy beside many of their compounds, so one that has been made can seem unstable, most of all where that element is among its competing phases.", "r²SCAN can give a metal moments that are too large, or that the real one lacks, and can choose the wrong order."], "values": {"unscreened_plasma_energy_of_free_electrons_eV": 2.85, "least_unscreened_plasma_energy_over_polarisations_eV": 2.25, "polarisation_of_plasmon_and_onset": "along a", "lowest_plasmon_eV": null, "interband_onset_eV": null, "reflectance_percent": {"450 nm": 48, "550 nm": 54, "633 nm": 52, "650 nm": 52}, "permittivity_at_633_nm": {"ε1": 5.7, "ε2": 23}, "interband_ε2": {"0.5 eV": 45, "0.75 eV": 42, "1 eV": 36, "1.25 eV": 31, "1.5 eV": 27, "2 eV": 23, "3 eV": 15, "5 eV": 11}, "colour_CIELAB": {"L*": 78, "a*": -2, "b*": 4, "C*": 4}, "sunlight_absorbed_by_an_opaque_piece_percent": 45, "daylight_through_a_10_nm_film_percent": 20, "width_of_hyperbolic_range_eV": 0.0, "absorption_of_a_small_sphere_in_water_um2_per_um3": {"400 to 700 nm": 13, "700 to 1350 nm": 4.3}, "mean_interband_ε2_from_800_to_2500_nm": 36}, "structure": {"cell": {"a": 3.018, "b": 17.555, "c": 2.958}, "sites": [["Cr", "4c", 0, 0.0718, 0.25], ["Fe", "4c", 0, 0.7966, 0.25], ["B", "4c", 0, 0.3786, 0.25], ["B", "4c", 0, 0.4753, 0.25], ["B", "4c", 0, 0.6765, 0.25]], "relaxed_in": "r²SCAN", "starting_structure": "a calculated one from the Open Quantum Materials Database"}, "ground_state": {"method": "r²SCAN", "program": "dft", "energy_above_hull_meV_per_atom": 9, "magnetic_order": "antiferromagnetic"}, "notes_on_the_results": {"notes": ["The free electrons' plasma energy is 2.85 eV (3.4 along a, 2.2 along b and 2.8 along c). The plasmon is given for light polarised along a, where the crystal conducts best. That polarisation's ε₁ first rises through zero at 0.45 eV, but with an ε₂ of 70 that is too damped to count as a plasmon. That polarisation has no plasmon up to 24 eV.", "For light polarised along a, the ε₂ of the transitions between bands is already over 1 at 0.3 eV, the lowest energy that is looked at, so no onset is given.", "At 633 nm, depending on the polarisation, it reflects 55% along a, 52% along b and 48% along c, a contrast of 7 points.", "The absorption of a small sphere of it in water has no strong, clear peak between 0.5 and 5 eV, but rises to 42 μm² per μm³ by 5 eV. The sphere's plasmon needs ε₁ near −3.5 and a small ε₂.", "From 2.42 eV to 4.16 eV, ε₁ is negative for one polarisation and positive for another, and that is the widest of several such stretches. But to count as hyperbolic it has to be larger in size than ε₂ in both, and no such range is 0.05 eV wide. Within that stretch it comes nearest at 2.92 eV, where ε is −6.2 + 19i along a, 3.4 + 14i along b and 4.5 + 14i along c."]}, "run_times": {"this_property": ["r²SCAN single point with independent-particle optics (10 atoms, 1,152 k-points, 576-point k-mesh for the optics, 91 bands, k·p interpolation between the k-points, spin-polarised): 75 s on 16 vCPUs (AMD EPYC)."]}}